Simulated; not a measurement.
{"formula": "Mo2Te3Se", "space_group": "P3m1", "property": "spin–orbit splittings at the band edges", "method": {"name": "r²SCAN with spin–orbit coupling", "program": "dft", "known_error": "In our tests on 11 semiconductors with no atom heavier than tellurium, r²SCAN's split-off energies were typically 5% under the measured ones (in Carrier and Wei, arXiv:cond-mat/0403409), while its gaps are usually too narrow, and its spin splittings have had only one test against measurement (Sakano et al., arXiv:1205.3005)."}, "notes": ["The bands, and so the gap, were made self-consistent with spin–orbit coupling, with no atom moved.", "The remaining notes are on the crystal's structure and ground state.", "Without spin–orbit coupling, a narrow gap in r²SCAN+rVV10 of a compound of Sb, Te, Hg or Tl can be too wide as well as too narrow."], "caution": "The crystal's structure or ground state is in some doubt; see the notes after the results.", "structure": {"cell": {"a": 3.481, "c": 13.903}, "sites": [["Mo", "1a", 0, 0, 0], ["Mo", "1b", "1/3", "2/3", 0.4844], ["Te", "1a", 0, 0, 0.3535], ["Te", "1a", 0, 0, 0.6149], ["Te", "1b", "1/3", "2/3", 0.8683], ["Se", "1b", "1/3", "2/3", 0.114]], "relaxed_in": "r²SCAN+rVV10", "starting_structure": "a calculated one from the Materials Project"}, "values": {"r²SCAN_gap_without_the_coupling_eV": 0.67, "r²SCAN_gap_with_the_coupling_eV": 0.65, "valence_top_at": "Γ", "conduction_bottom_at": "K", "valence_spin_splitting_meV": 0, "valence_spin_splitting_coefficient_α_eV_Å": "under 0.05", "conduction_spin_splitting_meV": 28}, "ground_state": {"method": "r²SCAN+rVV10", "program": "dft", "energy_above_hull_meV_per_atom": 21, "magnetic_order": "none"}, "notes_on_the_results": {"notes": ["Without the coupling, neither edge is a threefold level that lies clear of the other bands, so no split-off energy is given.", "Spins at the valence edge: the band's two branches lie within 1 meV of each other. Near Γ they have no splitting that is linear in k, or one with a coefficient under 0.05 eV Å. The fit gives about 0.009, which is too small to be resolved here.", "Spins at the conduction edge: the band's two branches lie 28 meV apart, with their spins along [0 0 1]. The edge is a valley away from the k-points at which time reversal makes them meet, so it has no linear coefficient.", "The remaining notes are on the crystal's structure and ground state.", "Learned potentials relaxed some other structures of this formula and put them higher, and DFT didn't calculate them, so one may still be lower."]}, "run_times": {"this_property": ["r²SCAN single point, 2 runs (6 atoms): 6 s (98 k-points) and 11 s (324 k-points) on 4 vCPUs (Intel Xeon).", "r²SCAN single point with band energies, 2 runs (6 atoms, 225 k-points): 10 s (bands at 8 k-points) and 14 s (bands at 112 k-points) on 4 vCPUs.", "r²SCAN+SOC single point with band energies (6 atoms, 144 k-points, with a search for the band edges over many further k-points): 23 s on 16 vCPUs (AMD EPYC).", "Together these used 8.9 vCPU-minutes."]}}